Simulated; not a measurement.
{"formula": "ZnInGaSe4", "space_group": "I-4", "property": "Seebeck coefficient against doping and temperature", "of": {"carriers": "holes"}, "method": {"name": "Boltzmann equation at a constant relaxation time, on HSE06's bands with spin–orbit coupling, as our own script fitted them to its levels and r²SCAN's", "program": "The DFT code and BoltzTraP2 26.3.1", "known_error": "In our only tests with gaps over 1 eV in r²SCAN, on three oxides and TiCoSb, whose gaps reach 2.2 eV, it fell short of all 14 measured coefficients, typically by a third."}, "notes": ["BoltzTraP2 interpolated the bands from 201 k-points that symmetry leaves distinct, and misses further points near the edges by about 1 meV.", "Each mass is that of one parabolic band with as many holes and the same conductivity or Seebeck coefficient.", "The values without an axis are for grains of all orientations side by side.", "While one sign of carrier conducts, the coefficient depends on how the relaxation time changes with energy, and not on its length. The second set of values has scattering in proportion to the density of states, which in doped crystals missed measurements by more, nearly always falling short, and sometimes had the wrong sign.", "Doping only moves the Fermi level in the static crystal's bands, which is crude at 10²¹ per cm³. Phonon drag and polarons are left out, and whether the crystal can be so doped or so heated isn't calculated.", "The remaining notes are on the crystal's structure and ground state.", "The gap in r²SCAN+rVV10 is typically 20 to 30% too narrow, by our tests."], "values": {"net_doping_per_cm3": [1e+18, 1e+19, 1e+20, 1e+21], "seebeck_coefficient_microvolt_per_K": {"300 K": [489, 300, 144, 49], "600 K": [615, 418, 233, 96], "900 K": [686, 488, 296, 136]}, "seebeck_coefficient_with_scattering_by_density_of_states_microvolt_per_K": {"300 K": [364, 186, 80, 19], "600 K": [510, 316, 149, 40], "900 K": [586, 390, 205, 64]}, "seebeck_coefficient_by_axis_microvolt_per_K": {"a": {"300 K": [483, 296, 143, 50], "600 K": [615, 418, 234, 96], "900 K": [686, 489, 297, 136]}, "c": {"300 K": [503, 311, 144, 48], "600 K": [617, 420, 232, 94], "900 K": [684, 486, 294, 134]}}, "conductivity_over_relaxation_time_1e18_per_ohm_m_s": {"300 K": [0.04, 0.39, 3.7, 32], "600 K": [0.036, 0.36, 3.5, 31], "900 K": [0.033, 0.33, 3.3, 30]}, "conductivity_over_relaxation_time_by_axis_1e18_per_ohm_m_s": {"a": {"300 K": [0.043, 0.42, 3.9, 34], "600 K": [0.038, 0.38, 3.7, 33], "900 K": [0.035, 0.35, 3.5, 32]}, "c": {"300 K": [0.034, 0.34, 3.4, 28], "600 K": [0.032, 0.32, 3.2, 27], "900 K": [0.03, 0.3, 2.9, 26]}}, "fermi_level_below_the_valence_band_top_eV": {"300 K": [-0.07, -0.01, 0.08, 0.27], "600 K": [-0.21, -0.09, 0.04, 0.26], "900 K": [-0.39, -0.21, -0.02, 0.23]}, "conductivity_mass_in_electron_masses": {"300 K": [0.71, 0.72, 0.76, 0.88], "600 K": [0.78, 0.78, 0.8, 0.9], "900 K": [0.84, 0.84, 0.86, 0.95]}, "seebeck_mass_in_electron_masses": {"300 K": [0.96, 1.0, 1.2, 1.7], "600 K": [1.3, 1.3, 1.4, 1.7], "900 K": [1.5, 1.5, 1.5, 1.8]}, "highest_power_factor_over_relaxation_time_1e10_W_per_m_K2_s": {"300 K": 8.1, "600 K": 29, "900 K": 55}, "doping_at_that_power_factor_per_cm3": {"300 K": 3e+20, "600 K": 1e+21, "900 K": 1e+21}, "seebeck_coefficient_at_that_power_factor_microvolt_per_K": {"300 K": 95, "600 K": 96, "900 K": 136}, "with_a_coefficient_of_at_least_100_microvolt_per_K": {"highest_power_factor_over_relaxation_time_1e10_W_per_m_K2_s": {"300 K": 8.1, "600 K": 28}, "doping_at_that_power_factor_per_cm3": {"300 K": 2e+20, "600 K": 9e+20}, "seebeck_coefficient_at_that_power_factor_microvolt_per_K": {"300 K": 100, "600 K": 101}}, "gap_of_these_bands_eV": 2.04}, "structure": {"cell": {"a": 5.556, "c": 11.401}, "sites": [["Zn", "2a", 0, 0, 0], ["In", "2c", 0, 0.5, 0.25], ["Ga", "2b", 0, 0, 0.5], ["Se", "8g", 0.2193, 0.2733, 0.6261]], "relaxed_in": "r²SCAN+rVV10", "starting_structure": "a calculated one, made by putting other elements into a structure from the Materials Project or the Crystallography Open Database and relaxing it with the learned potential PET-OMat"}, "ground_state": {"method": "r²SCAN+rVV10", "program": "dft", "energy_above_hull_meV_per_atom": 3, "magnetic_order": "none"}, "notes_on_the_results": {"notes": ["The bands are r²SCAN's, corrected by a fit to HSE06's own levels at 37 k-points. Near the edges the fit misses a point that is left out of it by about 1 meV, on average.", "The bands have a gap of 2.04 eV, against a gap of 1.62 eV in r²SCAN with spin–orbit coupling.", "Within 0.3 eV of their top, the valence bands have maxima at Γ (one valley) and at Γ (one valley, 0.05 eV lower).", "The highest power factor is sought among the dopings of 10¹⁷ to 10²¹ per cm³ that give the coefficient the carriers' own sign, and leave the Fermi level within 0.5 eV of the gap. At 600 and 900 K it is still rising at one of those limits. At 300 and 600 K its coefficient is under 100 μV/K in size, so the carriers' own conduction of heat would leave a poor thermoelectric."]}, "run_times": {"this_property": ["r²SCAN single point, 2 runs (7 atoms): 7 s (4×4×4 k-mesh) and 13 s (245 k-points) on 4 vCPUs (AMD EPYC).", "r²SCAN single point with band energies, 2 runs (7 atoms, 4×4×4 k-mesh): 8 s (bands at 3 k-points) and 13 s (bands at 49 k-points) on 4 vCPUs (AMD EPYC).", "r²SCAN+SOC single point with band energies, 3 runs (7 atoms, 4×4×4 k-mesh): from 15 s (bands at 86 k-points) to 40 s (bands at 112 k-points) on 16 vCPUs, summing to 77 s.", "r²SCAN+SOC single point with band energies, 2 runs (7 atoms, 4×4×4 k-mesh): 21 s (bands at 3 k-points) and 28 s (bands at 6 k-points) on 4 vCPUs (Intel Xeon).", "Gaussian-process model of a hybrid's correction to the bands, 3 runs: 1 s each on 4 vCPUs (AMD EPYC), summing to 3 s.", "HSE06+SOC single point with band energies, 2 runs (7 atoms, 3×3×3 k-mesh, light settings): 2.6 min (bands at 13 k-points) and 2.8 min (bands at 18 k-points) on 16 vCPUs (Intel Xeon).", "BoltzTraP2, band interpolation and Boltzmann transport (7 atoms, 10 bands, 201 irreducible k-points): 11 s on 4 vCPUs (AMD EPYC).", "BoltzTraP2, band interpolation and search for valleys (7 atoms, 10 bands, 201 irreducible k-points): 8 s on 4 vCPUs (AMD EPYC).", "Together these used 1.9 vCPU-hours."]}}